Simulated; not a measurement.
{"series": "Zn on the Hf site of amorphous HfO₂ in a stack of amorphous HfO₂ on amorphous InGaZnO₄, by its depth at interface 2, amorphous InGaZnO₄ over amorphous HfO₂", "what_changes": "its depth, and with it the local bonds and strain, and the potential of any built-in field, which in a glass is an accident of this small cell", "about": "These values are gathered from the members' own records, and the series may have further members that aren't given here. A pair of members is compared in the methods that have both. The methods disagree on it if two put it in opposite orders, each by more than any stated margin, and it's otherwise too close to tell if one is within that margin. Signs are counted likewise. A percentage is null where the mean size is within the margin. Agreement between methods doesn't show that they're right.", "quantities": [{"quantity": "the level 0/−1, in eV over the valence edge of amorphous InGaZnO₄", "methods_and_checks": ["Plane-wave PAW DFT, with waves that fade out about a cutoff of 510 eV and end at 561, the one k-point (¼, ¼, ¼) and 0.01 eV of Gaussian smearing. The meta-GGA r²SCAN and the screened hybrid HSE06 each relaxed all the atoms, at a fixed lattice. Each cell is a periodic stack of 200 to 350 atoms or so, and a charge's images are corrected for in a model of layered dielectrics. Each charge has the lowest form that a search found near that site with the charge kept at the defect. Where a level lies outside the stack's gap, one of its charges is only metastable, and may lie several eV over a form that gives its carrier to the bands. A layer's band edges are calculated apart, in the same functional on a k-mesh, and lined up by the potential at its inner atoms. They are the bulk material's, and lack a thin layer's confinement, though a monolayer's are those of the lone sheet. A crystal's have r²SCAN's shift from spin–orbit coupling, which nothing else has, and a glass's lie in the tails of its bands. Against 10 measured levels of dangling bonds at Si and SiC under SiO₂, HSE06 was 0.58 eV off on average (28% of the gap). That failed our check, as it did no better between like cases than predicting no change. On Si its +1/0 levels were on average 0.31 eV too low (28%), and its 0/−1 levels 0.13 eV too high (12%). On SiC those of a C adatom over a second-layer C, which may not be the measured centre, were 2.01 eV too high (62%). Against 46 measured levels of main-group defects in bulk crystals, placed in the middle of such stacks' channels, HSE06 gave a value for 43, and was 0.13 eV off on average (7% of the gap). That missed our marks, but beat predicting no change between like cases. Against 24 measured levels of transition metals placed likewise, HSE06 was 0.18 eV off on average (13% of the gap). That passed our check. Against 9 measured levels in insulators, which are less surely assigned, HSE06 gave a value for 7, and was 0.54 eV off on average (8% of the insulator's calculated gap), mostly too low. That missed our marks, but beat predicting no change between like cases. Against 36 measured valence offsets at insulators, HSE06 was 0.73 eV off on average (36% of their size), mostly too low. That missed our marks, but beat predicting no change between like cases. HSE06's isotropic hyperfine couplings were a median of 22% from 9 measured ones. That missed our marks, but beat predicting no change between like cases."], "members": [{"member": "5.5 Å into the amorphous HfO₂ from interface 2, amorphous InGaZnO₄ over amorphous HfO₂ (at Hf153, which was bonded to seven O)", "note": "In HSE06 these two charges are never the lowest together. In HSE06's charge 0 the stack's own anions have bonded to each other (O97–O127), which takes two holes. A level that makes such a bond may be the stack's own, and the search reaches it beside only some defects.", "HSE06": 2.24, "HISS": 2.91, "TASK": 0.85, "r²SCAN": 1.05}, {"member": "2.6 Å into the amorphous HfO₂ from interface 2, amorphous InGaZnO₄ over amorphous HfO₂ (at Hf151, which was bonded to six O)", "note": "In HSE06 these two charges are never the lowest together. In HSE06 these atoms have left their sites in the clean stack, by up to 1.8 Å: in charge +2, Zn261 and O106; in charge +1 and 0, Zn261. The energies and levels of such a charge include that rearrangement. In HSE06's charge +2 and +1 the stack's own anions have bonded to each other (O106–O192 and O106–O200), which takes two holes. A level that makes such a bond may be the stack's own, and the search reaches it beside only some defects. A cell of twice the area moves HSE06's energy of charge +1 by -0.18 eV, so the values aren't converged to better than that. In HSE06's charge +2 the atoms that have moved or rebonded reach nearly or right across the cell, so that form may need its own periodic images. ", "HSE06": 2.0, "HISS": 2.52, "TASK": 0.74, "r²SCAN": 0.9}, {"member": "1.3 Å into the amorphous HfO₂ from interface 2, amorphous InGaZnO₄ over amorphous HfO₂ (at Hf149, which was bonded to six O)", "note": "In HSE06 these two charges are never the lowest together. In HSE06 these atoms have left their sites in the clean stack, by up to 2.0 Å: in charge +2, +1 and 0, O183. The energies and levels of such a charge include that rearrangement. In charge 0 the atoms ended in different forms in HSE06 and r²SCAN, so part of their difference is one of structure. In HSE06's charge +2 and 0 the stack's own anions have bonded to each other (O183–O199 and O238–O256), which takes two holes. A level that makes such a bond may be the stack's own, and the search reaches it beside only some defects.", "HSE06": 2.39, "HISS": 2.82, "TASK": 1.37, "r²SCAN": 1.26}, {"member": "0.5 Å into the amorphous HfO₂ from interface 2, amorphous InGaZnO₄ over amorphous HfO₂ (at Hf155, which was bonded to eight O)", "note": "In HSE06 these two charges are never the lowest together. In HSE06 these atoms have left their sites in the clean stack, by up to 2.1 Å: in charge +2 and +1, O230. The energies and levels of such a charge include that rearrangement. In HSE06's charge +2 and +1 the stack has rebonded well beyond the defect, and an atom over 5 Å away has moved by over 1 Å. Its energy and levels include that rearrangement. In HSE06's charge +2 and 0 the stack's own anions have bonded to each other (O189–O192 and O238–O256), which takes two holes. A level that makes such a bond may be the stack's own, and the search reaches it beside only some defects. A cell of twice the area moves HSE06's energy of charge +2 by +0.26 eV, so the values aren't converged to better than that. In a cell of twice the area, charge +2, +1 and 0 relaxed to other bonds, which is part of its change there.", "HSE06": 1.9, "HISS": 2.43, "TASK": 0.83, "r²SCAN": 0.8}], "agreement": {"margin": 0.05, "HISS against HSE06": {"on_each_member's_sign": {"agree": 4, "disagree": 0}, "on_each_pair's_order": {"agree": 5, "disagree": 1}, "mean_difference": 0.537, "mean_absolute_difference_as_percent_of_the_mean_size": 25.2, "mean_absolute_difference_in_changes_between_members_as_percent_of_their_mean_size": 42.7}, "TASK against HSE06": {"on_each_member's_sign": {"agree": 4, "disagree": 0}, "on_each_pair's_order": {"agree": 4, "disagree": 1, "too_close_to_tell": 1}, "mean_difference": -1.19, "mean_absolute_difference_as_percent_of_the_mean_size": 55.6, "mean_absolute_difference_in_changes_between_members_as_percent_of_their_mean_size": 76.0}, "r²SCAN against HSE06": {"on_each_member's_sign": {"agree": 4, "disagree": 0}, "on_each_pair's_order": {"agree": 6, "disagree": 0}, "mean_difference": -1.13, "mean_absolute_difference_as_percent_of_the_mean_size": 53.0, "mean_absolute_difference_in_changes_between_members_as_percent_of_their_mean_size": 17.5}}}, {"quantity": "the level 0/−2, in eV over the valence edge of amorphous InGaZnO₄", "methods_and_checks": ["Plane-wave PAW DFT, with waves that fade out about a cutoff of 510 eV and end at 561, the one k-point (¼, ¼, ¼) and 0.01 eV of Gaussian smearing. The meta-GGA r²SCAN and the screened hybrid HSE06 each relaxed all the atoms, at a fixed lattice. Each cell is a periodic stack of 200 to 350 atoms or so, and a charge's images are corrected for in a model of layered dielectrics. Each charge has the lowest form that a search found near that site with the charge kept at the defect. Where a level lies outside the stack's gap, one of its charges is only metastable, and may lie several eV over a form that gives its carrier to the bands. A layer's band edges are calculated apart, in the same functional on a k-mesh, and lined up by the potential at its inner atoms. They are the bulk material's, and lack a thin layer's confinement, though a monolayer's are those of the lone sheet. A crystal's have r²SCAN's shift from spin–orbit coupling, which nothing else has, and a glass's lie in the tails of its bands. Against 10 measured levels of dangling bonds at Si and SiC under SiO₂, HSE06 was 0.58 eV off on average (28% of the gap). That failed our check, as it did no better between like cases than predicting no change. On Si its +1/0 levels were on average 0.31 eV too low (28%), and its 0/−1 levels 0.13 eV too high (12%). On SiC those of a C adatom over a second-layer C, which may not be the measured centre, were 2.01 eV too high (62%). Against 46 measured levels of main-group defects in bulk crystals, placed in the middle of such stacks' channels, HSE06 gave a value for 43, and was 0.13 eV off on average (7% of the gap). That missed our marks, but beat predicting no change between like cases. Against 24 measured levels of transition metals placed likewise, HSE06 was 0.18 eV off on average (13% of the gap). That passed our check. Against 9 measured levels in insulators, which are less surely assigned, HSE06 gave a value for 7, and was 0.54 eV off on average (8% of the insulator's calculated gap), mostly too low. That missed our marks, but beat predicting no change between like cases. Against 36 measured valence offsets at insulators, HSE06 was 0.73 eV off on average (36% of their size), mostly too low. That missed our marks, but beat predicting no change between like cases. HSE06's isotropic hyperfine couplings were a median of 22% from 9 measured ones. That missed our marks, but beat predicting no change between like cases."], "members": [{"member": "5.5 Å into the amorphous HfO₂ from interface 2, amorphous InGaZnO₄ over amorphous HfO₂ (at Hf153, which was bonded to seven O)", "note": "In HSE06's charge 0 the stack's own anions have bonded to each other (O97–O127), which takes two holes. A level that makes such a bond may be the stack's own, and the search reaches it beside only some defects.", "HSE06": 1.79, "HISS": 2.29, "TASK": 0.73, "r²SCAN": 0.87}, {"member": "1.3 Å into the amorphous HfO₂ from interface 2, amorphous InGaZnO₄ over amorphous HfO₂ (at Hf149, which was bonded to six O)", "note": "In HSE06 these atoms have left their sites in the clean stack, by up to 2.0 Å: in charge +2, +1 and 0, O183. The energies and levels of such a charge include that rearrangement. In charge 0 the atoms ended in different forms in HSE06 and r²SCAN, so part of their difference is one of structure. In HSE06's charge +2 and 0 the stack's own anions have bonded to each other (O183–O199 and O238–O256), which takes two holes. A level that makes such a bond may be the stack's own, and the search reaches it beside only some defects.", "HSE06": 2.12, "HISS": 2.62, "TASK": 1.16, "r²SCAN": 1.17}, {"member": "0.5 Å into the amorphous HfO₂ from interface 2, amorphous InGaZnO₄ over amorphous HfO₂ (at Hf155, which was bonded to eight O)", "note": "In HSE06 these atoms have left their sites in the clean stack, by up to 2.1 Å: in charge +2 and +1, O230. The energies and levels of such a charge include that rearrangement. In HSE06's charge +2 and +1 the stack has rebonded well beyond the defect, and an atom over 5 Å away has moved by over 1 Å. Its energy and levels include that rearrangement. In HSE06's charge +2 and 0 the stack's own anions have bonded to each other (O189–O192 and O238–O256), which takes two holes. A level that makes such a bond may be the stack's own, and the search reaches it beside only some defects. A cell of twice the area moves HSE06's energy of charge +2 by +0.26 eV, so the values aren't converged to better than that. In a cell of twice the area, charge +2, +1 and 0 relaxed to other bonds, which is part of its change there.", "HSE06": 1.84, "HISS": 2.33, "TASK": 0.79, "r²SCAN": 0.9}], "agreement": {"margin": 0.05, "HISS against HSE06": {"on_each_member's_sign": {"agree": 3, "disagree": 0}, "on_each_pair's_order": {"agree": 2, "disagree": 0, "too_close_to_tell": 1}, "mean_difference": 0.497, "mean_absolute_difference_as_percent_of_the_mean_size": 25.9, "mean_absolute_difference_in_changes_between_members_as_percent_of_their_mean_size": 3.0}, "TASK against HSE06": {"on_each_member's_sign": {"agree": 3, "disagree": 0}, "on_each_pair's_order": {"agree": 2, "disagree": 0, "too_close_to_tell": 1}, "mean_difference": -1.02, "mean_absolute_difference_as_percent_of_the_mean_size": 53.4, "mean_absolute_difference_in_changes_between_members_as_percent_of_their_mean_size": 30.3}, "r²SCAN against HSE06": {"on_each_member's_sign": {"agree": 3, "disagree": 0}, "on_each_pair's_order": {"agree": 2, "disagree": 0, "too_close_to_tell": 1}, "mean_difference": -0.937, "mean_absolute_difference_as_percent_of_the_mean_size": 48.9, "mean_absolute_difference_in_changes_between_members_as_percent_of_their_mean_size": 9.1}}}, {"quantity": "the level −1/−2, in eV over the valence edge of amorphous InGaZnO₄", "methods_and_checks": ["Plane-wave PAW DFT, with waves that fade out about a cutoff of 510 eV and end at 561, the one k-point (¼, ¼, ¼) and 0.01 eV of Gaussian smearing. The meta-GGA r²SCAN and the screened hybrid HSE06 each relaxed all the atoms, at a fixed lattice. Each cell is a periodic stack of 200 to 350 atoms or so, and a charge's images are corrected for in a model of layered dielectrics. Each charge has the lowest form that a search found near that site with the charge kept at the defect. Where a level lies outside the stack's gap, one of its charges is only metastable, and may lie several eV over a form that gives its carrier to the bands. A layer's band edges are calculated apart, in the same functional on a k-mesh, and lined up by the potential at its inner atoms. They are the bulk material's, and lack a thin layer's confinement, though a monolayer's are those of the lone sheet. A crystal's have r²SCAN's shift from spin–orbit coupling, which nothing else has, and a glass's lie in the tails of its bands. Against 10 measured levels of dangling bonds at Si and SiC under SiO₂, HSE06 was 0.58 eV off on average (28% of the gap). That failed our check, as it did no better between like cases than predicting no change. On Si its +1/0 levels were on average 0.31 eV too low (28%), and its 0/−1 levels 0.13 eV too high (12%). On SiC those of a C adatom over a second-layer C, which may not be the measured centre, were 2.01 eV too high (62%). Against 46 measured levels of main-group defects in bulk crystals, placed in the middle of such stacks' channels, HSE06 gave a value for 43, and was 0.13 eV off on average (7% of the gap). That missed our marks, but beat predicting no change between like cases. Against 24 measured levels of transition metals placed likewise, HSE06 was 0.18 eV off on average (13% of the gap). That passed our check. Against 9 measured levels in insulators, which are less surely assigned, HSE06 gave a value for 7, and was 0.54 eV off on average (8% of the insulator's calculated gap), mostly too low. That missed our marks, but beat predicting no change between like cases. Against 36 measured valence offsets at insulators, HSE06 was 0.73 eV off on average (36% of their size), mostly too low. That missed our marks, but beat predicting no change between like cases. HSE06's isotropic hyperfine couplings were a median of 22% from 9 measured ones. That missed our marks, but beat predicting no change between like cases."], "members": [{"member": "5.5 Å into the amorphous HfO₂ from interface 2, amorphous InGaZnO₄ over amorphous HfO₂ (at Hf153, which was bonded to seven O)", "note": "In HSE06 these two charges are never the lowest together. In HSE06's charge 0 the stack's own anions have bonded to each other (O97–O127), which takes two holes. A level that makes such a bond may be the stack's own, and the search reaches it beside only some defects.", "HSE06": 1.35, "HISS": 1.67, "TASK": 0.61, "r²SCAN": 0.69}, {"member": "2.6 Å into the amorphous HfO₂ from interface 2, amorphous InGaZnO₄ over amorphous HfO₂ (at Hf151, which was bonded to six O)", "note": "In HSE06 these two charges are never the lowest together. In HSE06 these atoms have left their sites in the clean stack, by up to 1.8 Å: in charge +2, Zn261 and O106; in charge +1 and 0, Zn261. The energies and levels of such a charge include that rearrangement. In HSE06's charge +2 and +1 the stack's own anions have bonded to each other (O106–O192 and O106–O200), which takes two holes. A level that makes such a bond may be the stack's own, and the search reaches it beside only some defects. A cell of twice the area moves HSE06's energy of charge +1 by -0.18 eV, so the values aren't converged to better than that. In HSE06's charge +2 the atoms that have moved or rebonded reach nearly or right across the cell, so that form may need its own periodic images. ", "HSE06": 1.45, "HISS": 1.86, "TASK": 0.71, "r²SCAN": 0.7}, {"member": "1.3 Å into the amorphous HfO₂ from interface 2, amorphous InGaZnO₄ over amorphous HfO₂ (at Hf149, which was bonded to six O)", "note": "In HSE06 these two charges are never the lowest together. In HSE06 these atoms have left their sites in the clean stack, by up to 2.0 Å: in charge +2, +1 and 0, O183. The energies and levels of such a charge include that rearrangement. In charge 0 the atoms ended in different forms in HSE06 and r²SCAN, so part of their difference is one of structure. In HSE06's charge +2 and 0 the stack's own anions have bonded to each other (O183–O199 and O238–O256), which takes two holes. A level that makes such a bond may be the stack's own, and the search reaches it beside only some defects.", "HSE06": 1.86, "HISS": 2.41, "TASK": 0.94, "r²SCAN": 1.07}, {"member": "0.5 Å into the amorphous HfO₂ from interface 2, amorphous InGaZnO₄ over amorphous HfO₂ (at Hf155, which was bonded to eight O)", "note": "In HSE06 these two charges are never the lowest together. In HSE06 these atoms have left their sites in the clean stack, by up to 2.1 Å: in charge +2 and +1, O230. The energies and levels of such a charge include that rearrangement. In HSE06's charge +2 and +1 the stack has rebonded well beyond the defect, and an atom over 5 Å away has moved by over 1 Å. Its energy and levels include that rearrangement. In HSE06's charge +2 and 0 the stack's own anions have bonded to each other (O189–O192 and O238–O256), which takes two holes. A level that makes such a bond may be the stack's own, and the search reaches it beside only some defects. A cell of twice the area moves HSE06's energy of charge +2 by +0.26 eV, so the values aren't converged to better than that. In a cell of twice the area, charge +2, +1 and 0 relaxed to other bonds, which is part of its change there.", "HSE06": 1.78, "HISS": 2.22, "TASK": 0.74, "r²SCAN": 1.0}], "agreement": {"margin": 0.05, "HISS against HSE06": {"on_each_member's_sign": {"agree": 4, "disagree": 0}, "on_each_pair's_order": {"agree": 6, "disagree": 0}, "mean_difference": 0.43, "mean_absolute_difference_as_percent_of_the_mean_size": 26.7, "mean_absolute_difference_in_changes_between_members_as_percent_of_their_mean_size": 38.7}, "TASK against HSE06": {"on_each_member's_sign": {"agree": 4, "disagree": 0}, "on_each_pair's_order": {"agree": 5, "disagree": 0, "too_close_to_tell": 1}, "mean_difference": -0.86, "mean_absolute_difference_as_percent_of_the_mean_size": 53.4, "mean_absolute_difference_in_changes_between_members_as_percent_of_their_mean_size": 58.1}, "r²SCAN against HSE06": {"on_each_member's_sign": {"agree": 4, "disagree": 0}, "on_each_pair's_order": {"agree": 5, "disagree": 0, "too_close_to_tell": 1}, "mean_difference": -0.745, "mean_absolute_difference_as_percent_of_the_mean_size": 46.3, "mean_absolute_difference_in_changes_between_members_as_percent_of_their_mean_size": 22.6}}}, {"quantity": "the formation energy of charge 0, in eV, with atoms exchanged with their elements", "methods_and_checks": ["Plane-wave PAW DFT, with waves that fade out about a cutoff of 510 eV and end at 561, the one k-point (¼, ¼, ¼) and 0.01 eV of Gaussian smearing. The meta-GGA r²SCAN and the screened hybrid HSE06 each relaxed all the atoms, at a fixed lattice. Each cell is a periodic stack of 200 to 350 atoms or so, and a charge's images are corrected for in a model of layered dielectrics. Each charge has the lowest form that a search found near that site with the charge kept at the defect. Where a level lies outside the stack's gap, one of its charges is only metastable, and may lie several eV over a form that gives its carrier to the bands. A layer's band edges are calculated apart, in the same functional on a k-mesh, and lined up by the potential at its inner atoms. They are the bulk material's, and lack a thin layer's confinement, though a monolayer's are those of the lone sheet. A crystal's have r²SCAN's shift from spin–orbit coupling, which nothing else has, and a glass's lie in the tails of its bands. Against 10 measured levels of dangling bonds at Si and SiC under SiO₂, HSE06 was 0.58 eV off on average (28% of the gap). That failed our check, as it did no better between like cases than predicting no change. On Si its +1/0 levels were on average 0.31 eV too low (28%), and its 0/−1 levels 0.13 eV too high (12%). On SiC those of a C adatom over a second-layer C, which may not be the measured centre, were 2.01 eV too high (62%). Against 46 measured levels of main-group defects in bulk crystals, placed in the middle of such stacks' channels, HSE06 gave a value for 43, and was 0.13 eV off on average (7% of the gap). That missed our marks, but beat predicting no change between like cases. Against 24 measured levels of transition metals placed likewise, HSE06 was 0.18 eV off on average (13% of the gap). That passed our check. Against 9 measured levels in insulators, which are less surely assigned, HSE06 gave a value for 7, and was 0.54 eV off on average (8% of the insulator's calculated gap), mostly too low. That missed our marks, but beat predicting no change between like cases. Against 36 measured valence offsets at insulators, HSE06 was 0.73 eV off on average (36% of their size), mostly too low. That missed our marks, but beat predicting no change between like cases. HSE06's isotropic hyperfine couplings were a median of 22% from 9 measured ones. That missed our marks, but beat predicting no change between like cases."], "members": [{"member": "5.5 Å into the amorphous HfO₂ from interface 2, amorphous InGaZnO₄ over amorphous HfO₂ (at Hf153, which was bonded to seven O)", "note": "In HSE06's charge 0 the stack's own anions have bonded to each other (O97–O127), which takes two holes. A level that makes such a bond may be the stack's own, and the search reaches it beside only some defects.", "HSE06": 9.12, "HISS": 9.55, "r²SCAN": 9.37}, {"member": "2.6 Å into the amorphous HfO₂ from interface 2, amorphous InGaZnO₄ over amorphous HfO₂ (at Hf151, which was bonded to six O)", "note": "In HSE06 these atoms have left their sites in the clean stack, by up to 1.8 Å: in charge +2, Zn261 and O106; in charge +1 and 0, Zn261. The energies and levels of such a charge include that rearrangement. In HSE06's charge +2 and +1 the stack's own anions have bonded to each other (O106–O192 and O106–O200), which takes two holes. A level that makes such a bond may be the stack's own, and the search reaches it beside only some defects. A cell of twice the area moves HSE06's energy of charge +1 by -0.18 eV, so the values aren't converged to better than that. In HSE06's charge +2 the atoms that have moved or rebonded reach nearly or right across the cell, so that form may need its own periodic images. ", "HSE06": 8.96, "HISS": 9.33, "r²SCAN": 9.26}, {"member": "1.3 Å into the amorphous HfO₂ from interface 2, amorphous InGaZnO₄ over amorphous HfO₂ (at Hf149, which was bonded to six O)", "note": "In HSE06 these atoms have left their sites in the clean stack, by up to 2.0 Å: in charge +2, +1 and 0, O183. The energies and levels of such a charge include that rearrangement. In charge 0 the atoms ended in different forms in HSE06 and r²SCAN, so part of their difference is one of structure. In HSE06's charge +2 and 0 the stack's own anions have bonded to each other (O183–O199 and O238–O256), which takes two holes. A level that makes such a bond may be the stack's own, and the search reaches it beside only some defects.", "HSE06": 8.79, "HISS": 9.29, "r²SCAN": 9.02}, {"member": "0.5 Å into the amorphous HfO₂ from interface 2, amorphous InGaZnO₄ over amorphous HfO₂ (at Hf155, which was bonded to eight O)", "note": "In HSE06 these atoms have left their sites in the clean stack, by up to 2.1 Å: in charge +2 and +1, O230. The energies and levels of such a charge include that rearrangement. In HSE06's charge +2 and +1 the stack has rebonded well beyond the defect, and an atom over 5 Å away has moved by over 1 Å. Its energy and levels include that rearrangement. In HSE06's charge +2 and 0 the stack's own anions have bonded to each other (O189–O192 and O238–O256), which takes two holes. A level that makes such a bond may be the stack's own, and the search reaches it beside only some defects. A cell of twice the area moves HSE06's energy of charge +2 by +0.26 eV, so the values aren't converged to better than that. In a cell of twice the area, charge +2, +1 and 0 relaxed to other bonds, which is part of its change there.", "HSE06": 9.41, "HISS": 9.89, "r²SCAN": 9.61}], "agreement": {"margin": 0.05, "all methods": {"on_each_member's_sign": {"agree": 4, "disagree": 0}, "on_each_pair's_order": {"agree": 5, "disagree": 0, "too_close_to_tell": 1}}, "HISS against HSE06": {"on_each_member's_sign": {"agree": 4, "disagree": 0}, "on_each_pair's_order": {"agree": 5, "disagree": 0, "too_close_to_tell": 1}, "mean_difference": 0.445, "mean_absolute_difference_as_percent_of_the_mean_size": 4.9, "mean_absolute_difference_in_changes_between_members_as_percent_of_their_mean_size": 21.8}, "r²SCAN against HSE06": {"on_each_member's_sign": {"agree": 4, "disagree": 0}, "on_each_pair's_order": {"agree": 6, "disagree": 0}, "mean_difference": 0.245, "mean_absolute_difference_as_percent_of_the_mean_size": 2.7, "mean_absolute_difference_in_changes_between_members_as_percent_of_their_mean_size": 15.8}}}, {"quantity": "the formation energy of charge −1, in eV, with atoms exchanged with their elements and the Fermi level at the valence edge of amorphous InGaZnO₄", "methods_and_checks": ["Plane-wave PAW DFT, with waves that fade out about a cutoff of 510 eV and end at 561, the one k-point (¼, ¼, ¼) and 0.01 eV of Gaussian smearing. The meta-GGA r²SCAN and the screened hybrid HSE06 each relaxed all the atoms, at a fixed lattice. Each cell is a periodic stack of 200 to 350 atoms or so, and a charge's images are corrected for in a model of layered dielectrics. Each charge has the lowest form that a search found near that site with the charge kept at the defect. Where a level lies outside the stack's gap, one of its charges is only metastable, and may lie several eV over a form that gives its carrier to the bands. A layer's band edges are calculated apart, in the same functional on a k-mesh, and lined up by the potential at its inner atoms. They are the bulk material's, and lack a thin layer's confinement, though a monolayer's are those of the lone sheet. A crystal's have r²SCAN's shift from spin–orbit coupling, which nothing else has, and a glass's lie in the tails of its bands. Against 10 measured levels of dangling bonds at Si and SiC under SiO₂, HSE06 was 0.58 eV off on average (28% of the gap). That failed our check, as it did no better between like cases than predicting no change. On Si its +1/0 levels were on average 0.31 eV too low (28%), and its 0/−1 levels 0.13 eV too high (12%). On SiC those of a C adatom over a second-layer C, which may not be the measured centre, were 2.01 eV too high (62%). Against 46 measured levels of main-group defects in bulk crystals, placed in the middle of such stacks' channels, HSE06 gave a value for 43, and was 0.13 eV off on average (7% of the gap). That missed our marks, but beat predicting no change between like cases. Against 24 measured levels of transition metals placed likewise, HSE06 was 0.18 eV off on average (13% of the gap). That passed our check. Against 9 measured levels in insulators, which are less surely assigned, HSE06 gave a value for 7, and was 0.54 eV off on average (8% of the insulator's calculated gap), mostly too low. That missed our marks, but beat predicting no change between like cases. Against 36 measured valence offsets at insulators, HSE06 was 0.73 eV off on average (36% of their size), mostly too low. That missed our marks, but beat predicting no change between like cases. HSE06's isotropic hyperfine couplings were a median of 22% from 9 measured ones. That missed our marks, but beat predicting no change between like cases."], "members": [{"member": "5.5 Å into the amorphous HfO₂ from interface 2, amorphous InGaZnO₄ over amorphous HfO₂ (at Hf153, which was bonded to seven O)", "note": "In HSE06's charge 0 the stack's own anions have bonded to each other (O97–O127), which takes two holes. A level that makes such a bond may be the stack's own, and the search reaches it beside only some defects.", "HSE06": 11.36, "HISS": 12.46, "r²SCAN": 10.42}, {"member": "2.6 Å into the amorphous HfO₂ from interface 2, amorphous InGaZnO₄ over amorphous HfO₂ (at Hf151, which was bonded to six O)", "note": "In HSE06 these atoms have left their sites in the clean stack, by up to 1.8 Å: in charge +2, Zn261 and O106; in charge +1 and 0, Zn261. The energies and levels of such a charge include that rearrangement. In HSE06's charge +2 and +1 the stack's own anions have bonded to each other (O106–O192 and O106–O200), which takes two holes. A level that makes such a bond may be the stack's own, and the search reaches it beside only some defects. A cell of twice the area moves HSE06's energy of charge +1 by -0.18 eV, so the values aren't converged to better than that. In HSE06's charge +2 the atoms that have moved or rebonded reach nearly or right across the cell, so that form may need its own periodic images. ", "HSE06": 10.97, "HISS": 11.85, "r²SCAN": 10.16}, {"member": "1.3 Å into the amorphous HfO₂ from interface 2, amorphous InGaZnO₄ over amorphous HfO₂ (at Hf149, which was bonded to six O)", "note": "In HSE06 these atoms have left their sites in the clean stack, by up to 2.0 Å: in charge +2, +1 and 0, O183. The energies and levels of such a charge include that rearrangement. In charge 0 the atoms ended in different forms in HSE06 and r²SCAN, so part of their difference is one of structure. In HSE06's charge +2 and 0 the stack's own anions have bonded to each other (O183–O199 and O238–O256), which takes two holes. A level that makes such a bond may be the stack's own, and the search reaches it beside only some defects.", "HSE06": 11.17, "HISS": 12.11, "r²SCAN": 10.29}, {"member": "0.5 Å into the amorphous HfO₂ from interface 2, amorphous InGaZnO₄ over amorphous HfO₂ (at Hf155, which was bonded to eight O)", "note": "In HSE06 these atoms have left their sites in the clean stack, by up to 2.1 Å: in charge +2 and +1, O230. The energies and levels of such a charge include that rearrangement. In HSE06's charge +2 and +1 the stack has rebonded well beyond the defect, and an atom over 5 Å away has moved by over 1 Å. Its energy and levels include that rearrangement. In HSE06's charge +2 and 0 the stack's own anions have bonded to each other (O189–O192 and O238–O256), which takes two holes. A level that makes such a bond may be the stack's own, and the search reaches it beside only some defects. A cell of twice the area moves HSE06's energy of charge +2 by +0.26 eV, so the values aren't converged to better than that. In a cell of twice the area, charge +2, +1 and 0 relaxed to other bonds, which is part of its change there.", "HSE06": 11.31, "HISS": 12.32, "r²SCAN": 10.41}], "agreement": {"margin": 0.05, "all methods": {"on_each_member's_sign": {"agree": 4, "disagree": 0}, "on_each_pair's_order": {"agree": 5, "disagree": 0, "too_close_to_tell": 1}}, "HISS against HSE06": {"on_each_member's_sign": {"agree": 4, "disagree": 0}, "on_each_pair's_order": {"agree": 5, "disagree": 0, "too_close_to_tell": 1}, "mean_difference": 0.982, "mean_absolute_difference_as_percent_of_the_mean_size": 8.8, "mean_absolute_difference_in_changes_between_members_as_percent_of_their_mean_size": 55.7}, "r²SCAN against HSE06": {"on_each_member's_sign": {"agree": 4, "disagree": 0}, "on_each_pair's_order": {"agree": 5, "disagree": 0, "too_close_to_tell": 1}, "mean_difference": -0.883, "mean_absolute_difference_as_percent_of_the_mean_size": 7.9, "mean_absolute_difference_in_changes_between_members_as_percent_of_their_mean_size": 31.3}}}, {"quantity": "the formation energy of charge −2, in eV, with atoms exchanged with their elements and the Fermi level at the valence edge of amorphous InGaZnO₄", "methods_and_checks": ["Plane-wave PAW DFT, with waves that fade out about a cutoff of 510 eV and end at 561, the one k-point (¼, ¼, ¼) and 0.01 eV of Gaussian smearing. The meta-GGA r²SCAN and the screened hybrid HSE06 each relaxed all the atoms, at a fixed lattice. Each cell is a periodic stack of 200 to 350 atoms or so, and a charge's images are corrected for in a model of layered dielectrics. Each charge has the lowest form that a search found near that site with the charge kept at the defect. Where a level lies outside the stack's gap, one of its charges is only metastable, and may lie several eV over a form that gives its carrier to the bands. A layer's band edges are calculated apart, in the same functional on a k-mesh, and lined up by the potential at its inner atoms. They are the bulk material's, and lack a thin layer's confinement, though a monolayer's are those of the lone sheet. A crystal's have r²SCAN's shift from spin–orbit coupling, which nothing else has, and a glass's lie in the tails of its bands. Against 10 measured levels of dangling bonds at Si and SiC under SiO₂, HSE06 was 0.58 eV off on average (28% of the gap). That failed our check, as it did no better between like cases than predicting no change. On Si its +1/0 levels were on average 0.31 eV too low (28%), and its 0/−1 levels 0.13 eV too high (12%). On SiC those of a C adatom over a second-layer C, which may not be the measured centre, were 2.01 eV too high (62%). Against 46 measured levels of main-group defects in bulk crystals, placed in the middle of such stacks' channels, HSE06 gave a value for 43, and was 0.13 eV off on average (7% of the gap). That missed our marks, but beat predicting no change between like cases. Against 24 measured levels of transition metals placed likewise, HSE06 was 0.18 eV off on average (13% of the gap). That passed our check. Against 9 measured levels in insulators, which are less surely assigned, HSE06 gave a value for 7, and was 0.54 eV off on average (8% of the insulator's calculated gap), mostly too low. That missed our marks, but beat predicting no change between like cases. Against 36 measured valence offsets at insulators, HSE06 was 0.73 eV off on average (36% of their size), mostly too low. That missed our marks, but beat predicting no change between like cases. HSE06's isotropic hyperfine couplings were a median of 22% from 9 measured ones. That missed our marks, but beat predicting no change between like cases."], "members": [{"member": "5.5 Å into the amorphous HfO₂ from interface 2, amorphous InGaZnO₄ over amorphous HfO₂ (at Hf153, which was bonded to seven O)", "note": "In HSE06's charge 0 the stack's own anions have bonded to each other (O97–O127), which takes two holes. A level that makes such a bond may be the stack's own, and the search reaches it beside only some defects.", "HSE06": 12.7, "HISS": 14.14, "r²SCAN": 11.11}, {"member": "2.6 Å into the amorphous HfO₂ from interface 2, amorphous InGaZnO₄ over amorphous HfO₂ (at Hf151, which was bonded to six O)", "note": "In HSE06 these atoms have left their sites in the clean stack, by up to 1.8 Å: in charge +2, Zn261 and O106; in charge +1 and 0, Zn261. The energies and levels of such a charge include that rearrangement. In HSE06's charge +2 and +1 the stack's own anions have bonded to each other (O106–O192 and O106–O200), which takes two holes. A level that makes such a bond may be the stack's own, and the search reaches it beside only some defects. A cell of twice the area moves HSE06's energy of charge +1 by -0.18 eV, so the values aren't converged to better than that. In HSE06's charge +2 the atoms that have moved or rebonded reach nearly or right across the cell, so that form may need its own periodic images. ", "HSE06": 12.41, "HISS": 13.71, "r²SCAN": 10.87}, {"member": "1.3 Å into the amorphous HfO₂ from interface 2, amorphous InGaZnO₄ over amorphous HfO₂ (at Hf149, which was bonded to six O)", "note": "In HSE06 these atoms have left their sites in the clean stack, by up to 2.0 Å: in charge +2, +1 and 0, O183. The energies and levels of such a charge include that rearrangement. In charge 0 the atoms ended in different forms in HSE06 and r²SCAN, so part of their difference is one of structure. In HSE06's charge +2 and 0 the stack's own anions have bonded to each other (O183–O199 and O238–O256), which takes two holes. A level that makes such a bond may be the stack's own, and the search reaches it beside only some defects.", "HSE06": 13.03, "HISS": 14.53, "r²SCAN": 11.36}, {"member": "0.5 Å into the amorphous HfO₂ from interface 2, amorphous InGaZnO₄ over amorphous HfO₂ (at Hf155, which was bonded to eight O)", "note": "In HSE06 these atoms have left their sites in the clean stack, by up to 2.1 Å: in charge +2 and +1, O230. The energies and levels of such a charge include that rearrangement. In HSE06's charge +2 and +1 the stack has rebonded well beyond the defect, and an atom over 5 Å away has moved by over 1 Å. Its energy and levels include that rearrangement. In HSE06's charge +2 and 0 the stack's own anions have bonded to each other (O189–O192 and O238–O256), which takes two holes. A level that makes such a bond may be the stack's own, and the search reaches it beside only some defects. A cell of twice the area moves HSE06's energy of charge +2 by +0.26 eV, so the values aren't converged to better than that. In a cell of twice the area, charge +2, +1 and 0 relaxed to other bonds, which is part of its change there.", "HSE06": 13.09, "HISS": 14.54, "r²SCAN": 11.41}], "agreement": {"margin": 0.05, "all methods": {"on_each_member's_sign": {"agree": 4, "disagree": 0}, "on_each_pair's_order": {"agree": 5, "disagree": 0, "too_close_to_tell": 1}}, "HISS against HSE06": {"on_each_member's_sign": {"agree": 4, "disagree": 0}, "on_each_pair's_order": {"agree": 5, "disagree": 0, "too_close_to_tell": 1}, "mean_difference": 1.42, "mean_absolute_difference_as_percent_of_the_mean_size": 11.1, "mean_absolute_difference_in_changes_between_members_as_percent_of_their_mean_size": 25.7}, "r²SCAN against HSE06": {"on_each_member's_sign": {"agree": 4, "disagree": 0}, "on_each_pair's_order": {"agree": 5, "disagree": 0, "too_close_to_tell": 1}, "mean_difference": -1.62, "mean_absolute_difference_as_percent_of_the_mean_size": 12.6, "mean_absolute_difference_in_changes_between_members_as_percent_of_their_mean_size": 21.1}}}, {"quantity": "the level +2/+1, in eV over the valence edge of amorphous InGaZnO₄", "methods_and_checks": ["Plane-wave PAW DFT, with waves that fade out about a cutoff of 510 eV and end at 561, the one k-point (¼, ¼, ¼) and 0.01 eV of Gaussian smearing. The meta-GGA r²SCAN and the screened hybrid HSE06 each relaxed all the atoms, at a fixed lattice. Each cell is a periodic stack of 200 to 350 atoms or so, and a charge's images are corrected for in a model of layered dielectrics. Each charge has the lowest form that a search found near that site with the charge kept at the defect. Where a level lies outside the stack's gap, one of its charges is only metastable, and may lie several eV over a form that gives its carrier to the bands. A layer's band edges are calculated apart, in the same functional on a k-mesh, and lined up by the potential at its inner atoms. They are the bulk material's, and lack a thin layer's confinement, though a monolayer's are those of the lone sheet. A crystal's have r²SCAN's shift from spin–orbit coupling, which nothing else has, and a glass's lie in the tails of its bands. Against 10 measured levels of dangling bonds at Si and SiC under SiO₂, HSE06 was 0.58 eV off on average (28% of the gap). That failed our check, as it did no better between like cases than predicting no change. On Si its +1/0 levels were on average 0.31 eV too low (28%), and its 0/−1 levels 0.13 eV too high (12%). On SiC those of a C adatom over a second-layer C, which may not be the measured centre, were 2.01 eV too high (62%). Against 46 measured levels of main-group defects in bulk crystals, placed in the middle of such stacks' channels, HSE06 gave a value for 43, and was 0.13 eV off on average (7% of the gap). That missed our marks, but beat predicting no change between like cases. Against 24 measured levels of transition metals placed likewise, HSE06 was 0.18 eV off on average (13% of the gap). That passed our check. Against 9 measured levels in insulators, which are less surely assigned, HSE06 gave a value for 7, and was 0.54 eV off on average (8% of the insulator's calculated gap), mostly too low. That missed our marks, but beat predicting no change between like cases. Against 36 measured valence offsets at insulators, HSE06 was 0.73 eV off on average (36% of their size), mostly too low. That missed our marks, but beat predicting no change between like cases. HSE06's isotropic hyperfine couplings were a median of 22% from 9 measured ones. That missed our marks, but beat predicting no change between like cases."], "members": [{"member": "2.6 Å into the amorphous HfO₂ from interface 2, amorphous InGaZnO₄ over amorphous HfO₂ (at Hf151, which was bonded to six O)", "note": "In HSE06 these atoms have left their sites in the clean stack, by up to 1.8 Å: in charge +2, Zn261 and O106; in charge +1 and 0, Zn261. The energies and levels of such a charge include that rearrangement. In HSE06's charge +2 and +1 the stack's own anions have bonded to each other (O106–O192 and O106–O200), which takes two holes. A level that makes such a bond may be the stack's own, and the search reaches it beside only some defects. A cell of twice the area moves HSE06's energy of charge +1 by -0.18 eV, so the values aren't converged to better than that. In HSE06's charge +2 the atoms that have moved or rebonded reach nearly or right across the cell, so that form may need its own periodic images. ", "HSE06": 0.52, "HISS": 0.91, "TASK": -0.85}, {"member": "1.3 Å into the amorphous HfO₂ from interface 2, amorphous InGaZnO₄ over amorphous HfO₂ (at Hf149, which was bonded to six O)", "note": "In HSE06 these two charges are never the lowest together. In HSE06 these atoms have left their sites in the clean stack, by up to 2.0 Å: in charge +2, +1 and 0, O183. The energies and levels of such a charge include that rearrangement. In charge 0 the atoms ended in different forms in HSE06 and r²SCAN, so part of their difference is one of structure. In HSE06's charge +2 and 0 the stack's own anions have bonded to each other (O183–O199 and O238–O256), which takes two holes. A level that makes such a bond may be the stack's own, and the search reaches it beside only some defects.", "HSE06": 1.78, "HISS": 2.34, "TASK": 0.57, "r²SCAN": 0.65}, {"member": "0.5 Å into the amorphous HfO₂ from interface 2, amorphous InGaZnO₄ over amorphous HfO₂ (at Hf155, which was bonded to eight O)", "note": "In HSE06 these two charges are never the lowest together. In HSE06 these atoms have left their sites in the clean stack, by up to 2.1 Å: in charge +2 and +1, O230. The energies and levels of such a charge include that rearrangement. In HSE06's charge +2 and +1 the stack has rebonded well beyond the defect, and an atom over 5 Å away has moved by over 1 Å. Its energy and levels include that rearrangement. In HSE06's charge +2 and 0 the stack's own anions have bonded to each other (O189–O192 and O238–O256), which takes two holes. A level that makes such a bond may be the stack's own, and the search reaches it beside only some defects. A cell of twice the area moves HSE06's energy of charge +2 by +0.26 eV, so the values aren't converged to better than that. In a cell of twice the area, charge +2, +1 and 0 relaxed to other bonds, which is part of its change there.", "HSE06": 1.54, "HISS": 2.15, "TASK": 0.25, "r²SCAN": 0.4}], "agreement": {"margin": 0.05, "HISS against HSE06": {"on_each_member's_sign": {"agree": 3, "disagree": 0}, "on_each_pair's_order": {"agree": 3, "disagree": 0}, "mean_difference": 0.52, "mean_absolute_difference_as_percent_of_the_mean_size": 40.6, "mean_absolute_difference_in_changes_between_members_as_percent_of_their_mean_size": 17.5}, "TASK against HSE06": {"on_each_member's_sign": {"agree": 2, "disagree": 1}, "on_each_pair's_order": {"agree": 3, "disagree": 0}, "mean_difference": -1.29, "mean_absolute_difference_as_percent_of_the_mean_size": 100.8, "mean_absolute_difference_in_changes_between_members_as_percent_of_their_mean_size": 12.7}, "r²SCAN against HSE06": {"on_each_member's_sign": {"agree": 2, "disagree": 0}, "on_each_pair's_order": {"agree": 1, "disagree": 0}, "mean_difference": -1.14, "mean_absolute_difference_as_percent_of_the_mean_size": 68.4, "mean_absolute_difference_in_changes_between_members_as_percent_of_their_mean_size": 4.2}}}, {"quantity": "the level +1/0, in eV over the valence edge of amorphous InGaZnO₄", "methods_and_checks": ["Plane-wave PAW DFT, with waves that fade out about a cutoff of 510 eV and end at 561, the one k-point (¼, ¼, ¼) and 0.01 eV of Gaussian smearing. The meta-GGA r²SCAN and the screened hybrid HSE06 each relaxed all the atoms, at a fixed lattice. Each cell is a periodic stack of 200 to 350 atoms or so, and a charge's images are corrected for in a model of layered dielectrics. Each charge has the lowest form that a search found near that site with the charge kept at the defect. Where a level lies outside the stack's gap, one of its charges is only metastable, and may lie several eV over a form that gives its carrier to the bands. A layer's band edges are calculated apart, in the same functional on a k-mesh, and lined up by the potential at its inner atoms. They are the bulk material's, and lack a thin layer's confinement, though a monolayer's are those of the lone sheet. A crystal's have r²SCAN's shift from spin–orbit coupling, which nothing else has, and a glass's lie in the tails of its bands. Against 10 measured levels of dangling bonds at Si and SiC under SiO₂, HSE06 was 0.58 eV off on average (28% of the gap). That failed our check, as it did no better between like cases than predicting no change. On Si its +1/0 levels were on average 0.31 eV too low (28%), and its 0/−1 levels 0.13 eV too high (12%). On SiC those of a C adatom over a second-layer C, which may not be the measured centre, were 2.01 eV too high (62%). Against 46 measured levels of main-group defects in bulk crystals, placed in the middle of such stacks' channels, HSE06 gave a value for 43, and was 0.13 eV off on average (7% of the gap). That missed our marks, but beat predicting no change between like cases. Against 24 measured levels of transition metals placed likewise, HSE06 was 0.18 eV off on average (13% of the gap). That passed our check. Against 9 measured levels in insulators, which are less surely assigned, HSE06 gave a value for 7, and was 0.54 eV off on average (8% of the insulator's calculated gap), mostly too low. That missed our marks, but beat predicting no change between like cases. Against 36 measured valence offsets at insulators, HSE06 was 0.73 eV off on average (36% of their size), mostly too low. That missed our marks, but beat predicting no change between like cases. HSE06's isotropic hyperfine couplings were a median of 22% from 9 measured ones. That missed our marks, but beat predicting no change between like cases."], "members": [{"member": "2.6 Å into the amorphous HfO₂ from interface 2, amorphous InGaZnO₄ over amorphous HfO₂ (at Hf151, which was bonded to six O)", "note": "In HSE06 these two charges are never the lowest together. In HSE06 these atoms have left their sites in the clean stack, by up to 1.8 Å: in charge +2, Zn261 and O106; in charge +1 and 0, Zn261. The energies and levels of such a charge include that rearrangement. In HSE06's charge +2 and +1 the stack's own anions have bonded to each other (O106–O192 and O106–O200), which takes two holes. A level that makes such a bond may be the stack's own, and the search reaches it beside only some defects. A cell of twice the area moves HSE06's energy of charge +1 by -0.18 eV, so the values aren't converged to better than that. In HSE06's charge +2 the atoms that have moved or rebonded reach nearly or right across the cell, so that form may need its own periodic images. ", "HSE06": 1.81, "HISS": 2.3, "TASK": 0.97, "r²SCAN": 0.87}, {"member": "1.3 Å into the amorphous HfO₂ from interface 2, amorphous InGaZnO₄ over amorphous HfO₂ (at Hf149, which was bonded to six O)", "note": "In HSE06 these two charges are never the lowest together. In HSE06 these atoms have left their sites in the clean stack, by up to 2.0 Å: in charge +2, +1 and 0, O183. The energies and levels of such a charge include that rearrangement. In charge 0 the atoms ended in different forms in HSE06 and r²SCAN, so part of their difference is one of structure. In HSE06's charge +2 and 0 the stack's own anions have bonded to each other (O183–O199 and O238–O256), which takes two holes. A level that makes such a bond may be the stack's own, and the search reaches it beside only some defects.", "HSE06": 1.52, "HISS": 1.97, "TASK": 0.65, "r²SCAN": 0.76}, {"member": "0.5 Å into the amorphous HfO₂ from interface 2, amorphous InGaZnO₄ over amorphous HfO₂ (at Hf155, which was bonded to eight O)", "note": "In HSE06 these two charges are never the lowest together. In HSE06 these atoms have left their sites in the clean stack, by up to 2.1 Å: in charge +2 and +1, O230. The energies and levels of such a charge include that rearrangement. In HSE06's charge +2 and +1 the stack has rebonded well beyond the defect, and an atom over 5 Å away has moved by over 1 Å. Its energy and levels include that rearrangement. In HSE06's charge +2 and 0 the stack's own anions have bonded to each other (O189–O192 and O238–O256), which takes two holes. A level that makes such a bond may be the stack's own, and the search reaches it beside only some defects. A cell of twice the area moves HSE06's energy of charge +2 by +0.26 eV, so the values aren't converged to better than that. In a cell of twice the area, charge +2, +1 and 0 relaxed to other bonds, which is part of its change there.", "HSE06": 1.29, "HISS": 1.61, "TASK": 0.48, "r²SCAN": 0.67}], "agreement": {"margin": 0.05, "HISS against HSE06": {"on_each_member's_sign": {"agree": 3, "disagree": 0}, "on_each_pair's_order": {"agree": 3, "disagree": 0}, "mean_difference": 0.42, "mean_absolute_difference_as_percent_of_the_mean_size": 27.3, "mean_absolute_difference_in_changes_between_members_as_percent_of_their_mean_size": 32.7}, "TASK against HSE06": {"on_each_member's_sign": {"agree": 3, "disagree": 0}, "on_each_pair's_order": {"agree": 3, "disagree": 0}, "mean_difference": -0.84, "mean_absolute_difference_as_percent_of_the_mean_size": 54.5, "mean_absolute_difference_in_changes_between_members_as_percent_of_their_mean_size": 11.5}, "r²SCAN against HSE06": {"on_each_member's_sign": {"agree": 3, "disagree": 0}, "on_each_pair's_order": {"agree": 3, "disagree": 0}, "mean_difference": -0.773, "mean_absolute_difference_as_percent_of_the_mean_size": 50.2, "mean_absolute_difference_in_changes_between_members_as_percent_of_their_mean_size": 61.5}}}, {"quantity": "the formation energy of charge +2, in eV, with atoms exchanged with their elements and the Fermi level at the valence edge of amorphous InGaZnO₄", "methods_and_checks": ["Plane-wave PAW DFT, with waves that fade out about a cutoff of 510 eV and end at 561, the one k-point (¼, ¼, ¼) and 0.01 eV of Gaussian smearing. The meta-GGA r²SCAN and the screened hybrid HSE06 each relaxed all the atoms, at a fixed lattice. Each cell is a periodic stack of 200 to 350 atoms or so, and a charge's images are corrected for in a model of layered dielectrics. Each charge has the lowest form that a search found near that site with the charge kept at the defect. Where a level lies outside the stack's gap, one of its charges is only metastable, and may lie several eV over a form that gives its carrier to the bands. A layer's band edges are calculated apart, in the same functional on a k-mesh, and lined up by the potential at its inner atoms. They are the bulk material's, and lack a thin layer's confinement, though a monolayer's are those of the lone sheet. A crystal's have r²SCAN's shift from spin–orbit coupling, which nothing else has, and a glass's lie in the tails of its bands. Against 10 measured levels of dangling bonds at Si and SiC under SiO₂, HSE06 was 0.58 eV off on average (28% of the gap). That failed our check, as it did no better between like cases than predicting no change. On Si its +1/0 levels were on average 0.31 eV too low (28%), and its 0/−1 levels 0.13 eV too high (12%). On SiC those of a C adatom over a second-layer C, which may not be the measured centre, were 2.01 eV too high (62%). Against 46 measured levels of main-group defects in bulk crystals, placed in the middle of such stacks' channels, HSE06 gave a value for 43, and was 0.13 eV off on average (7% of the gap). That missed our marks, but beat predicting no change between like cases. Against 24 measured levels of transition metals placed likewise, HSE06 was 0.18 eV off on average (13% of the gap). That passed our check. Against 9 measured levels in insulators, which are less surely assigned, HSE06 gave a value for 7, and was 0.54 eV off on average (8% of the insulator's calculated gap), mostly too low. That missed our marks, but beat predicting no change between like cases. Against 36 measured valence offsets at insulators, HSE06 was 0.73 eV off on average (36% of their size), mostly too low. That missed our marks, but beat predicting no change between like cases. HSE06's isotropic hyperfine couplings were a median of 22% from 9 measured ones. That missed our marks, but beat predicting no change between like cases."], "members": [{"member": "2.6 Å into the amorphous HfO₂ from interface 2, amorphous InGaZnO₄ over amorphous HfO₂ (at Hf151, which was bonded to six O)", "note": "In HSE06 these atoms have left their sites in the clean stack, by up to 1.8 Å: in charge +2, Zn261 and O106; in charge +1 and 0, Zn261. The energies and levels of such a charge include that rearrangement. In HSE06's charge +2 and +1 the stack's own anions have bonded to each other (O106–O192 and O106–O200), which takes two holes. A level that makes such a bond may be the stack's own, and the search reaches it beside only some defects. A cell of twice the area moves HSE06's energy of charge +1 by -0.18 eV, so the values aren't converged to better than that. In HSE06's charge +2 the atoms that have moved or rebonded reach nearly or right across the cell, so that form may need its own periodic images. ", "HSE06": 6.63, "HISS": 6.11}, {"member": "1.3 Å into the amorphous HfO₂ from interface 2, amorphous InGaZnO₄ over amorphous HfO₂ (at Hf149, which was bonded to six O)", "note": "In HSE06 these atoms have left their sites in the clean stack, by up to 2.0 Å: in charge +2, +1 and 0, O183. The energies and levels of such a charge include that rearrangement. In charge 0 the atoms ended in different forms in HSE06 and r²SCAN, so part of their difference is one of structure. In HSE06's charge +2 and 0 the stack's own anions have bonded to each other (O183–O199 and O238–O256), which takes two holes. A level that makes such a bond may be the stack's own, and the search reaches it beside only some defects.", "HSE06": 5.49, "HISS": 4.97, "r²SCAN": 7.62}, {"member": "0.5 Å into the amorphous HfO₂ from interface 2, amorphous InGaZnO₄ over amorphous HfO₂ (at Hf155, which was bonded to eight O)", "note": "In HSE06 these atoms have left their sites in the clean stack, by up to 2.1 Å: in charge +2 and +1, O230. The energies and levels of such a charge include that rearrangement. In HSE06's charge +2 and +1 the stack has rebonded well beyond the defect, and an atom over 5 Å away has moved by over 1 Å. Its energy and levels include that rearrangement. In HSE06's charge +2 and 0 the stack's own anions have bonded to each other (O189–O192 and O238–O256), which takes two holes. A level that makes such a bond may be the stack's own, and the search reaches it beside only some defects. A cell of twice the area moves HSE06's energy of charge +2 by +0.26 eV, so the values aren't converged to better than that. In a cell of twice the area, charge +2, +1 and 0 relaxed to other bonds, which is part of its change there.", "HSE06": 6.58, "HISS": 6.12, "r²SCAN": 8.53}], "agreement": {"margin": 0.05, "all methods": {"on_each_member's_sign": {"agree": 3, "disagree": 0}, "on_each_pair's_order": {"agree": 2, "disagree": 0, "too_close_to_tell": 1}}, "HISS against HSE06": {"on_each_member's_sign": {"agree": 3, "disagree": 0}, "on_each_pair's_order": {"agree": 2, "disagree": 0, "too_close_to_tell": 1}, "mean_difference": -0.5, "mean_absolute_difference_as_percent_of_the_mean_size": 8.0, "mean_absolute_difference_in_changes_between_members_as_percent_of_their_mean_size": 5.3}, "r²SCAN against HSE06": {"on_each_member's_sign": {"agree": 2, "disagree": 0}, "on_each_pair's_order": {"agree": 1, "disagree": 0}, "mean_difference": 2.04, "mean_absolute_difference_as_percent_of_the_mean_size": 33.8, "mean_absolute_difference_in_changes_between_members_as_percent_of_their_mean_size": 16.5}}}, {"quantity": "the formation energy of charge +1, in eV, with atoms exchanged with their elements and the Fermi level at the valence edge of amorphous InGaZnO₄", "methods_and_checks": ["Plane-wave PAW DFT, with waves that fade out about a cutoff of 510 eV and end at 561, the one k-point (¼, ¼, ¼) and 0.01 eV of Gaussian smearing. The meta-GGA r²SCAN and the screened hybrid HSE06 each relaxed all the atoms, at a fixed lattice. Each cell is a periodic stack of 200 to 350 atoms or so, and a charge's images are corrected for in a model of layered dielectrics. Each charge has the lowest form that a search found near that site with the charge kept at the defect. Where a level lies outside the stack's gap, one of its charges is only metastable, and may lie several eV over a form that gives its carrier to the bands. A layer's band edges are calculated apart, in the same functional on a k-mesh, and lined up by the potential at its inner atoms. They are the bulk material's, and lack a thin layer's confinement, though a monolayer's are those of the lone sheet. A crystal's have r²SCAN's shift from spin–orbit coupling, which nothing else has, and a glass's lie in the tails of its bands. Against 10 measured levels of dangling bonds at Si and SiC under SiO₂, HSE06 was 0.58 eV off on average (28% of the gap). That failed our check, as it did no better between like cases than predicting no change. On Si its +1/0 levels were on average 0.31 eV too low (28%), and its 0/−1 levels 0.13 eV too high (12%). On SiC those of a C adatom over a second-layer C, which may not be the measured centre, were 2.01 eV too high (62%). Against 46 measured levels of main-group defects in bulk crystals, placed in the middle of such stacks' channels, HSE06 gave a value for 43, and was 0.13 eV off on average (7% of the gap). That missed our marks, but beat predicting no change between like cases. Against 24 measured levels of transition metals placed likewise, HSE06 was 0.18 eV off on average (13% of the gap). That passed our check. Against 9 measured levels in insulators, which are less surely assigned, HSE06 gave a value for 7, and was 0.54 eV off on average (8% of the insulator's calculated gap), mostly too low. That missed our marks, but beat predicting no change between like cases. Against 36 measured valence offsets at insulators, HSE06 was 0.73 eV off on average (36% of their size), mostly too low. That missed our marks, but beat predicting no change between like cases. HSE06's isotropic hyperfine couplings were a median of 22% from 9 measured ones. That missed our marks, but beat predicting no change between like cases."], "members": [{"member": "2.6 Å into the amorphous HfO₂ from interface 2, amorphous InGaZnO₄ over amorphous HfO₂ (at Hf151, which was bonded to six O)", "note": "In HSE06 these atoms have left their sites in the clean stack, by up to 1.8 Å: in charge +2, Zn261 and O106; in charge +1 and 0, Zn261. The energies and levels of such a charge include that rearrangement. In HSE06's charge +2 and +1 the stack's own anions have bonded to each other (O106–O192 and O106–O200), which takes two holes. A level that makes such a bond may be the stack's own, and the search reaches it beside only some defects. A cell of twice the area moves HSE06's energy of charge +1 by -0.18 eV, so the values aren't converged to better than that. In HSE06's charge +2 the atoms that have moved or rebonded reach nearly or right across the cell, so that form may need its own periodic images. ", "HSE06": 7.15, "HISS": 7.03, "r²SCAN": 8.4}, {"member": "1.3 Å into the amorphous HfO₂ from interface 2, amorphous InGaZnO₄ over amorphous HfO₂ (at Hf149, which was bonded to six O)", "note": "In HSE06 these atoms have left their sites in the clean stack, by up to 2.0 Å: in charge +2, +1 and 0, O183. The energies and levels of such a charge include that rearrangement. In charge 0 the atoms ended in different forms in HSE06 and r²SCAN, so part of their difference is one of structure. In HSE06's charge +2 and 0 the stack's own anions have bonded to each other (O183–O199 and O238–O256), which takes two holes. A level that makes such a bond may be the stack's own, and the search reaches it beside only some defects.", "HSE06": 7.26, "HISS": 7.32, "r²SCAN": 8.27}, {"member": "0.5 Å into the amorphous HfO₂ from interface 2, amorphous InGaZnO₄ over amorphous HfO₂ (at Hf155, which was bonded to eight O)", "note": "In HSE06 these atoms have left their sites in the clean stack, by up to 2.1 Å: in charge +2 and +1, O230. The energies and levels of such a charge include that rearrangement. In HSE06's charge +2 and +1 the stack has rebonded well beyond the defect, and an atom over 5 Å away has moved by over 1 Å. Its energy and levels include that rearrangement. In HSE06's charge +2 and 0 the stack's own anions have bonded to each other (O189–O192 and O238–O256), which takes two holes. A level that makes such a bond may be the stack's own, and the search reaches it beside only some defects. A cell of twice the area moves HSE06's energy of charge +2 by +0.26 eV, so the values aren't converged to better than that. In a cell of twice the area, charge +2, +1 and 0 relaxed to other bonds, which is part of its change there.", "HSE06": 8.12, "HISS": 8.27, "r²SCAN": 8.94}], "agreement": {"margin": 0.05, "all methods": {"on_each_member's_sign": {"agree": 3, "disagree": 0}, "on_each_pair's_order": {"agree": 2, "disagree": 1}}, "HISS against HSE06": {"on_each_member's_sign": {"agree": 3, "disagree": 0}, "on_each_pair's_order": {"agree": 3, "disagree": 0}, "mean_difference": 0.03, "mean_absolute_difference_as_percent_of_the_mean_size": 1.5, "mean_absolute_difference_in_changes_between_members_as_percent_of_their_mean_size": 27.8}, "r²SCAN against HSE06": {"on_each_member's_sign": {"agree": 3, "disagree": 0}, "on_each_pair's_order": {"agree": 2, "disagree": 1}, "mean_difference": 1.03, "mean_absolute_difference_as_percent_of_the_mean_size": 13.7, "mean_absolute_difference_in_changes_between_members_as_percent_of_their_mean_size": 44.3}}}, {"quantity": "the level +2/0, in eV over the valence edge of amorphous InGaZnO₄", "methods_and_checks": ["Plane-wave PAW DFT, with waves that fade out about a cutoff of 510 eV and end at 561, the one k-point (¼, ¼, ¼) and 0.01 eV of Gaussian smearing. The meta-GGA r²SCAN and the screened hybrid HSE06 each relaxed all the atoms, at a fixed lattice. Each cell is a periodic stack of 200 to 350 atoms or so, and a charge's images are corrected for in a model of layered dielectrics. Each charge has the lowest form that a search found near that site with the charge kept at the defect. Where a level lies outside the stack's gap, one of its charges is only metastable, and may lie several eV over a form that gives its carrier to the bands. A layer's band edges are calculated apart, in the same functional on a k-mesh, and lined up by the potential at its inner atoms. They are the bulk material's, and lack a thin layer's confinement, though a monolayer's are those of the lone sheet. A crystal's have r²SCAN's shift from spin–orbit coupling, which nothing else has, and a glass's lie in the tails of its bands. Against 10 measured levels of dangling bonds at Si and SiC under SiO₂, HSE06 was 0.58 eV off on average (28% of the gap). That failed our check, as it did no better between like cases than predicting no change. On Si its +1/0 levels were on average 0.31 eV too low (28%), and its 0/−1 levels 0.13 eV too high (12%). On SiC those of a C adatom over a second-layer C, which may not be the measured centre, were 2.01 eV too high (62%). Against 46 measured levels of main-group defects in bulk crystals, placed in the middle of such stacks' channels, HSE06 gave a value for 43, and was 0.13 eV off on average (7% of the gap). That missed our marks, but beat predicting no change between like cases. Against 24 measured levels of transition metals placed likewise, HSE06 was 0.18 eV off on average (13% of the gap). That passed our check. Against 9 measured levels in insulators, which are less surely assigned, HSE06 gave a value for 7, and was 0.54 eV off on average (8% of the insulator's calculated gap), mostly too low. That missed our marks, but beat predicting no change between like cases. Against 36 measured valence offsets at insulators, HSE06 was 0.73 eV off on average (36% of their size), mostly too low. That missed our marks, but beat predicting no change between like cases. HSE06's isotropic hyperfine couplings were a median of 22% from 9 measured ones. That missed our marks, but beat predicting no change between like cases."], "members": [{"member": "1.3 Å into the amorphous HfO₂ from interface 2, amorphous InGaZnO₄ over amorphous HfO₂ (at Hf149, which was bonded to six O)", "note": "In HSE06 these atoms have left their sites in the clean stack, by up to 2.0 Å: in charge +2, +1 and 0, O183. The energies and levels of such a charge include that rearrangement. In charge 0 the atoms ended in different forms in HSE06 and r²SCAN, so part of their difference is one of structure. In HSE06's charge +2 and 0 the stack's own anions have bonded to each other (O183–O199 and O238–O256), which takes two holes. A level that makes such a bond may be the stack's own, and the search reaches it beside only some defects.", "HSE06": 1.65, "HISS": 2.16, "TASK": 0.61, "r²SCAN": 0.7}, {"member": "0.5 Å into the amorphous HfO₂ from interface 2, amorphous InGaZnO₄ over amorphous HfO₂ (at Hf155, which was bonded to eight O)", "note": "In HSE06 these atoms have left their sites in the clean stack, by up to 2.1 Å: in charge +2 and +1, O230. The energies and levels of such a charge include that rearrangement. In HSE06's charge +2 and +1 the stack has rebonded well beyond the defect, and an atom over 5 Å away has moved by over 1 Å. Its energy and levels include that rearrangement. In HSE06's charge +2 and 0 the stack's own anions have bonded to each other (O189–O192 and O238–O256), which takes two holes. A level that makes such a bond may be the stack's own, and the search reaches it beside only some defects. A cell of twice the area moves HSE06's energy of charge +2 by +0.26 eV, so the values aren't converged to better than that. In a cell of twice the area, charge +2, +1 and 0 relaxed to other bonds, which is part of its change there.", "HSE06": 1.42, "HISS": 1.88, "TASK": 0.37, "r²SCAN": 0.54}], "agreement": {"margin": 0.05, "HISS against HSE06": {"on_each_member's_sign": {"agree": 2, "disagree": 0}, "on_each_pair's_order": {"agree": 1, "disagree": 0}, "mean_difference": 0.485, "mean_absolute_difference_as_percent_of_the_mean_size": 31.6, "mean_absolute_difference_in_changes_between_members_as_percent_of_their_mean_size": 21.7}, "TASK against HSE06": {"on_each_member's_sign": {"agree": 2, "disagree": 0}, "on_each_pair's_order": {"agree": 1, "disagree": 0}, "mean_difference": -1.04, "mean_absolute_difference_as_percent_of_the_mean_size": 68.1, "mean_absolute_difference_in_changes_between_members_as_percent_of_their_mean_size": 4.3}, "r²SCAN against HSE06": {"on_each_member's_sign": {"agree": 2, "disagree": 0}, "on_each_pair's_order": {"agree": 1, "disagree": 0}, "mean_difference": -0.915, "mean_absolute_difference_as_percent_of_the_mean_size": 59.6, "mean_absolute_difference_in_changes_between_members_as_percent_of_their_mean_size": 30.4}}}]}